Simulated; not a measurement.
{"formula": "Nb9PdAs7", "space_group": "P-6", "property": "surface energy and work function", "of": {"face": "(1 0 -1 0)", "terminations": ["Nb (out of NbAs), with Nb at 0.67 Å beneath it as cut", "As (out of NbAs), with As at 0.55 Å beneath it as cut"]}, "method": {"name": "r²SCAN on a slab", "program": "dft", "known_error": "In our r²SCAN tests, work functions were 0.2 eV too low on average and up to 0.7 (37 faces of 16 crystals), and five elements' mean surface energies within 21% of measurement; compounds' are untested."}, "notes": ["The surface stress is rough: in our test on one face of a metal, it went from 0.8 to 1.9 N/m with the mesh and the thickness.", "The cut shares one plane's atoms unevenly between the two sides, and a face that ends in a whole plane can have very different values.", "The cut breaks 16.8 Nb–As (2.61 to 2.83 Å), 15.1 Nb–Nb (3.21 to 3.34 Å), 6.7 Nb–Pd (2.99 to 3.19 Å) and 3.4 Pd–As (2.49 Å) bonds per nm², for the two new faces together.", "The slab's two sides differ, so its energy and stress are their means, and any pair of numbers is in the order of the terminations.", "The slab is bare and stoichiometric. A learned potential (PET-OMat) chose its cut and starting positions, from which r²SCAN relaxed it, with its middle held. A reconstruction may have been missed, and no other thickness was tried."], "values": {"mean_surface_energy_J_per_m2": 1.71, "work_function_eV": [3.66, 4.56], "mean_tensile_surface_stress_averaged_over_directions_N_per_m": 0.1, "outer_atoms_move_out_from_slab_middle_A": [{"Nb": -0.26}, {"As": -0.21}]}, "structure": {"cell": {"a": 16.726, "c": 3.569}, "sites": [["Nb", "3j", 0.018, 0.4681, 0], ["Nb", "3j", 0.2064, 0.6707, 0], ["Nb", "3j", 0.3624, 0.34, 0], ["Nb", "3j", 0.4056, 0.1601, 0], ["Nb", "3j", 0.5782, 0.3786, 0], ["Nb", "3k", 0.0084, 0.3124, 0.5], ["Nb", "3k", 0.046, 0.1335, 0.5], ["Nb", "3k", 0.1312, 0.7787, 0.5], ["Nb", "3k", 0.2612, 0.1716, 0.5], ["Pd", "3k", 0.18, 0.5181, 0.5], ["As", "1a", 0, 0, 0], ["As", "1d", "1/3", "2/3", 0.5], ["As", "1f", "2/3", "1/3", 0.5], ["As", "3j", 0.0433, 0.8232, 0], ["As", "3j", 0.1396, 0.4005, 0], ["As", "3j", 0.2188, 0.0396, 0], ["As", "3k", 0.0706, 0.5986, 0.5], ["As", "3k", 0.4471, 0.2918, 0.5], ["As", "3k", 0.4902, 0.1122, 0.5]], "relaxed_in": "r²SCAN", "starting_structure": "a measured one from the Crystallography Open Database", "slab": {"atoms": 51, "thickness_A": 14.5, "surface_cell": {"a": 3.57, "b": 16.73, "gamma": 90.0}}}, "ground_state": {"method": "r²SCAN", "program": "dft", "energy_above_hull_meV_per_atom": 36, "magnetic_order": "none"}, "notes_on_the_results": {"notes": ["Another cut of this face gives 1.74 J/m², as the mean of its two sides."]}, "run_times": {"this_property": ["The learned potential PET-OMat, first guess at the structure, which DFT may not use (51 atoms): 12 s on 4 vCPUs (AMD EPYC).", "The learned potential PET-OMat, screening and relaxations of candidate slabs, 3 runs (at most 112 atoms): from 2.1 min (1 face) to 5.6 min (4 faces) on 16 vCPUs (AMD EPYC), summing to 9.8 min.", "r²SCAN relaxation in a fixed cell, 6 runs (cell with vacuum): from 2.4 min (51 atoms, 33 k-points, 7 steps) to 7.8 min (102 atoms, 22 k-points, 7 steps) on 16 vCPUs (AMD EPYC), summing to 34 min.", "r²SCAN single point, 9 runs: from 1.7 min (51 atoms, 64 k-points, cell with vacuum) to 9.9 min (102 atoms, 32 k-points, cell with vacuum) on 16 vCPUs, summing to 48 min.", "Together these used 24 vCPU-hours.", "These runs were for 6 cuts of its faces together."]}}